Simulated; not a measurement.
{"formula": "Ni2PdCu5", "space_group": "C2/m", "property": "magnetic ground state among collinear orders", "method": {"name": "r²SCAN", "program": "dft", "known_error": "On metals of V to Ni other than oxides and halides in our tests, it told rightly whether a magnet has a net moment or is an antiferromagnet in 82 of 96, made strong magnets' net moments 14% too large on average, and gave moments to 13 of 22 that have no magnetic order. Its competing phases and elements may have used any of our builds. Put on one zero, their energies agreed within 0.13 meV per atom in nine of ten, but about one magnetic run in fifty ended in another state."}, "notes": ["The moments are spins alone, and a site's is that within a sphere whose radius is about 0.4 of its atom's shortest bond.", "Plain r²SCAN's moments in the antiferromagnetic metals that we tested were about right where the measured ones are large, but 1 to 2 μB too high where those are about 2 μB or less. Plain r²SCAN also gives moments, small or large, to many metals that have no magnetic order."], "caution": "Some of these results are doubtful; see the notes after them.", "values": {"magnetic_order": "antiferromagnetic", "kind_of_order_is_decided_in_this_method": false, "net_moment_μB_per_formula_unit": 0.0, "site_moments_μB": {"Ni": [0.15, -0.15], "Pd": [0.04, -0.04]}, "list_of_orders": [{"order": "the ground state's order (spins opposed in all of the Ni–Ni pairs at 3.48 Å)", "energy_meV_per_magnetic_atom": -1.0}, {"order": "no moments", "energy_meV_per_magnetic_atom": 0}]}, "structure": {"cell": {"a": 8.015, "b": 3.598, "c": 7.216, "beta": 116.63}, "sites": [["Ni", "4i", 0.4994, 0, 0.2587], ["Pd", "2a", 0, 0, 0], ["Cu", "2c", 0, 0, 0.5], ["Cu", "4i", 0.2466, 0, 0.8671], ["Cu", "4i", 0.2518, 0, 0.3805]], "relaxed_in": "r²SCAN", "starting_structure": "a calculated one from the Alexandria database"}, "ground_state": {"method": "r²SCAN", "program": "dft", "energy_above_hull_meV_per_atom": 74}, "notes_on_the_results": {"notes": ["By their coarse meshes of k-points, the list's energies can be several meV off.", "The magnetic order is undecided, since the lowest states are too close to rank with confidence. The values are for one of them. Spins are opposed in all of the Ni–Ni pairs at 3.48 Å and in none at 3.60 Å. The spins form (001) layers 3.1 to 3.3 Å apart, two up and two down. Only some starts reach its moments, and DFT often gives such a metal moments that the real one lacks, so this one's may not be real.", "This is the lowest state found from 14 collinear starts. The list's distances and energies, per Ni, are from rougher runs with fewer k-points, on the structure relaxed from parallel spins. With the full k-points, and relaxed only where that promised a gain, this state lies 0.9 meV per Ni below the state without moments. Relaxing this order promised next to no gain, so its structure is the one to which the parallel start relaxed."]}}